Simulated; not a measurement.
{"formula": "TaCu", "space_group": "P4/nmm", "property": "relaxed structure and formation energy", "method": {"name": "r²SCAN", "program": "dft", "known_error": "On alloys and other crystals with few anions or none in our tests, it missed measured formation enthalpies by 0.05 eV per atom and volumes by 1.5% on average. Its competing phases and elements may have used any of our builds. Put on one zero, their energies agreed within 0.13 meV per atom in nine of ten, but about one magnetic run in fifty ended in another state."}, "notes": ["A learned potential took the relaxation's first steps, and DFT finished it. No distortion of lower symmetry was looked for, except any that an order of spins or orbitals brings, so the crystal may be unstable against one.", "The values with spin–orbit coupling rest on a further run, with no atom moved. All the others leave it out.", "The hull is built from a list of measured and predicted phases of these elements, in the same method. Most of those were relaxed by a learned potential and then loosely by DFT, which in a few left the potential's cell as it was.", "In our tests the cohesive energies of 22 transition metals missed by 0.4 eV per atom on average, and a compound carries its elements' errors in proportion.", "The states at the Fermi level are averaged over about 0.1 eV.", "The formation energy is relative to bcc Ta and fcc Cu."], "structure": {"origin_choice": 2, "cell": {"a": 2.796, "c": 7.592}, "sites": [["Ta", "2c", 0.25, 0.25, 0.1507], ["Cu", "2c", 0.25, 0.25, 0.5988]], "relaxed_in": "r²SCAN", "before_relaxation": {"source": "a calculated one from the Alexandria database", "space_group": "P4/nmm", "origin_choice": 2, "cell": {"a": 2.805, "c": 7.737}, "sites": [["Ta", "2c", 0.25, 0.25, 0.1488], ["Cu", "2c", 0.25, 0.25, 0.6014]]}}, "values": {"formation_energy_eV_per_atom": 0.057, "energy_above_hull_meV_per_atom": 62, "cohesive_energy_eV_per_atom": 5.87, "band_gap_eV": 0.0, "states_at_fermi_level_per_eV_per_atom": 0.78, "unenhanced_sommerfeld_coefficient_mJ_per_K2_per_mol_of_atoms": 1.83, "density_g_per_cm3": 13.68, "volume_Å3_per_atom": 14.84, "magnetic_order": "none", "formation_energy_with_spin_orbit_eV_per_atom": 0.056, "band_gap_with_spin_orbit_eV": 0.0, "states_at_fermi_level_with_spin_orbit_per_eV_per_atom": 0.78, "dimensions_of_bonding": 3, "is_polar": false, "nearest_neighbours_Å": {"Cu–Cu": 2.48, "Ta–Cu": 2.74}, "neighbours": {"Ta": "4 Cu at 2.74 Å and 8 Ta (4 at 2.80 and 4 at 3.02 Å)", "Cu": "8 Cu (4 at 2.48 and 4 at 2.80 Å) and 4 Ta at 2.74 Å [cuboctahedron]"}, "lowest_mixture_of_other_formulas": [{"formula": "Ta", "space_group": "P-42_1m", "share_of_atoms": 0.5, "formation_energy_eV_per_atom": -0.01, "lies_below_the_elements_reference": true, "structure_is_from": "the Materials Project"}, {"formula": "Cu", "share_of_atoms": 0.5}], "energy_above_that_mixture_meV_per_atom": 62}, "notes_on_the_results": {"notes": ["Learned potentials relaxed some other structures of this formula and put them higher, and DFT didn't calculate them. The nearest is in space group P4/mmm, and is estimated to lie about 60 meV per atom higher.", "The relaxed crystal is itself among the listed phases, one from Alexandria.", "No lower state came from starting with parallel or opposed spins."]}, "run_times": {"relaxation_and_ground_state": ["The learned potential PET-MAD, first guess at the structure, which DFT may not use (4 atoms): 13 s on 4 vCPUs (Intel Xeon).", "r²SCAN single point, 12 runs: from 3 s (4 atoms, 144 k-points, spin-polarised) to 38 s (8 atoms, 294 k-points, spin-polarised, light settings) on 4 vCPUs, summing to 1.8 min.", "r²SCAN relaxation, 2 runs (4 atoms): 12 s (600 k-points, 7 steps) and 14 s (3,468 k-points, 5 steps) on 4 vCPUs.", "r²SCAN single point with band energies (4 atoms, 726 k-points, bands at 333 k-points): 9 s on 4 vCPUs (Intel Xeon Platinum 8488C).", "r²SCAN single point with density of states (4 atoms, 2,250 k-points): 14 s on 4 vCPUs (Intel Xeon Platinum 8488C).", "r²SCAN+SOC single point with density of states (4 atoms, 2,250 k-points): 29 s on 4 vCPUs (Intel Xeon 6975P-C).", "Together these used 13 vCPU-minutes."]}}